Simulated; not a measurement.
{"formula": "NdFe4Al8", "space_group": "I4/mmm", "property": "surface energy and work function", "of": {"face": "(1 0 1)", "terminations": ["Al, with Al at 0.30 Å and Fe2Al2 at 0.98 Å beneath it as cut", "NdFe2Al2, with Al at 1.20 Å beneath it as cut"]}, "method": {"name": "r²SCAN on a slab", "program": "our DFT code", "known_error": "In our r²SCAN tests on four faces of Fe and Ni, work functions were 0.25 to 1.0 eV too low, and Fe's mean surface energy matched measurement; other magnets' are untested."}, "notes": ["The slab was started in the crystal's magnetic order, and no other was tried at the face.", "The surface stress is rough: in our test on one face of a metal, it went from 0.8 to 1.9 N/m with the mesh and the thickness.", "The moments are sizes, for each element's outermost atoms, however deep those lie. Each is within a sphere whose radius is about 0.4 of its atom's shortest bond, so a change in that bond at the face changes the value by that alone.", "The cut breaks 22.4 Al–Al (2.71 to 3.17 Å), 17.9 Fe–Al (2.54 to 2.66 Å), 11.2 Nd–Al (3.03 to 3.20 Å), 4.5 Fe–Fe (2.50 Å) and 4.5 Nd–Fe (3.36 Å) bonds per nm², for the two new faces together.", "The slab's two sides differ, so its energy and stress are their means, and any pair of numbers is in the order of the terminations.", "The slab is bare and stoichiometric. A learned potential (PET-OMat) chose its cut and starting positions, from which r²SCAN relaxed it, with its middle held. A reconstruction may have been missed, and no other thickness was tried.", "The remaining notes are on the crystal's structure and ground state.", "Nd is calculated as trivalent, with its 4f electrons held in the core, so their moment and levels are left out. Its PAW file is pslibrary's, regenerated with an added f projector that was set by agreement with VASP.", "r²SCAN can give a metal moments that are too large, or that the real one lacks, and can choose the wrong order."], "caution": "The crystal's structure or ground state is in some doubt; see the notes after the results.", "values": {"mean_surface_energy_J_per_m2": 1.75, "work_function_eV": [4.26, 3.6], "mean_tensile_surface_stress_averaged_over_directions_N_per_m": 0.9, "outer_atoms_move_out_from_slab_middle_A": [{"Al": -0.12}, {"Al": -0.04, "Fe": -0.08, "Nd": 0.15}], "moment_within_spheres_of_topmost_atoms_μB": [{"Fe": 2.34}, {"Fe": 2.69}], "their_moment_within_spheres_in_the_crystal_μB": [{"Fe": 2.09}, {"Fe": 2.09}]}, "structure": {"cell": {"a": 8.807, "c": 5.01}, "sites": [["Nd", "2a", 0, 0, 0], ["Fe", "8f", 0.25, 0.25, 0.25], ["Al", "8i", 0.3437, 0, 0], ["Al", "8j", 0.2745, 0.5, 0]], "relaxed_in": "r²SCAN", "starting_structure": "a calculated one from the Materials Project", "slab": {"atoms": 39, "thickness_A": 13.1, "surface_cell": {"a": 6.71, "b": 6.71, "gamma": 82.0}}}, "ground_state": {"method": "r²SCAN", "program": "our DFT code", "energy_above_hull_meV_per_atom": 0, "magnetic_order_without_4f_moments": "ferromagnetic", "kind_of_order_is_decided_in_this_method": false}, "notes_on_the_results": {"notes": ["Another cut of this face gives 1.73 J/m², as the mean of its two sides.", "The remaining notes are on the crystal's structure and ground state.", "The magnetic order is undecided, since the lowest states are too close to rank with confidence."]}, "run_times": {"this_property": ["The learned potential PET-OMat, first guess at the structure, which DFT may not use (13 atoms): 9 s on 4 vCPUs (AMD EPYC).", "The learned potential PET-OMat, screening and relaxations of candidate slabs, 3 runs (at most 96 atoms): from 52 s (1 face) to 2.5 min (12 faces) on 16 vCPUs, summing to 4.5 min.", "Our DFT code, r²SCAN relaxation in a fixed cell, 6 runs (spin-polarised, cell with vacuum): from 69 s (26 atoms, 64 k-points, 5 steps) to 4.0 min (52 atoms, 24 k-points, 6 steps) on 16 vCPUs (AMD EPYC), summing to 14 min.", "Our DFT code, r²SCAN single point, 9 runs (spin-polarised): from 15 s (13 atoms, 11×11×11 k-mesh) to 7.4 min (52 atoms, 54 k-points, cell with vacuum) on 16 vCPUs (AMD EPYC), summing to 22 min.", "Our DFT code, r²SCAN single point, 2 runs (13 atoms, spin-polarised): 2.6 min (1,215 k-points) and 12 min (1,155 k-points) on 4 vCPUs (Intel Xeon).", "Together these used 12 vCPU-hours.", "These runs were for 6 cuts of its faces together."]}}